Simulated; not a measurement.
{"formula": "Ba4BiPBr2", "space_group": "P2/m", "property": "band gap", "method": {"name": "HSE06, without phonons or spin–orbit coupling, but for the values that name the coupling", "program": "dft", "known_error": "In our tests on 56 compounds of Tl, Pb or Bi, HSE06 without spin–orbit coupling missed the measured gap by 0.5 eV on average, and was usually too wide."}, "notes": ["The change that spin–orbit coupling makes to the gap is from HSE06 made self-consistent with it.", "In our tests on 16 gaps under 4 eV, HSE06 with the coupling was 0.2 eV narrower than measured on average, and it can be 1 eV narrower in an ionic crystal.", "The remaining notes are on the crystal's structure and ground state.", "The ground state's two gaps alone don't show whether spin–orbit coupling has inverted the bands."], "structure": {"cell": {"a": 8.249, "b": 4.857, "c": 8.448, "beta": 110.02}, "sites": [["Ba", "2m", 0.223, 0, 0.7282], ["Ba", "2n", 0.2291, 0.5, 0.2596], ["Bi", "1a", 0, 0, 0], ["P", "1f", 0, 0.5, 0.5], ["Br", "1e", 0.5, 0.5, 0], ["Br", "1g", 0.5, 0, 0.5]], "relaxed_in": "r²SCAN+rVV10", "starting_structure": "a calculated one from the Alexandria database"}, "values": {"band_gap_eV": 1.22, "gap_type": "direct", "valence_top_at": "Γ", "conduction_bottom_at": "Γ", "least_direct_gap_eV": 1.22, "band_gap_with_spin_orbit_eV": 0.91, "least_direct_gap_with_spin_orbit_eV": 0.91}, "ground_state": {"method": "r²SCAN+rVV10", "program": "dft", "energy_above_hull_meV_per_atom": 47, "band_gap_eV": 0.88, "band_gap_with_spin_orbit_eV": 0.6, "magnetic_order": "none"}, "run_times": {"this_property": ["HSE06 single point with band energies, 3 runs (8 atoms): from 6 s (12 k-points, bands at 7 k-points) to 34 s (54 k-points, bands at 6 k-points) on 16 vCPUs, summing to 57 s.", "HSE06+SOC single point (8 atoms, 45 k-points): 1.7 min on 16 vCPUs (Intel Xeon).", "Together these used 42 vCPU-minutes."]}}